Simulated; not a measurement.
{"property": "XPS core-level shifts at a defect", "host": "monoclinic HfO₂", "formula": "HfO2", "space_group": "P2_1/c", "defect": "W on a site of Hf next to Y on a site of Hf", "symbol": "W_Hf–Y_Hf(+1)", "charge": 1, "series": ["Core-level shifts of W in monoclinic HfO₂", "Core-level shifts of Y in monoclinic HfO₂", "Core-level shifts of the host's atoms around a guest on a site of Hf next to Y on a site of Hf in monoclinic HfO₂"], "method": "Every value is calculated by DFT, and not measured, in the plane-wave PAW program VASP 6.6.1. The cell has 144 sites, on a lattice from r²SCAN in our DFT code, with one mean-value k-point, a cutoff of 410 eV and the PAW files Hf_sv_GW, O, W_sv and Y_sv. The start is the lowest state of this charge in an earlier search of many sites, shapes and spins, in r²SCAN and HSE06. Its relaxation is in the meta-GGA r²SCAN, as a closed shell. That state's bonds, charges and core levels are used to choose at most three atoms, within 5.5 Å of the defect. On that structure, r²SCAN, the screened hybrid HSE06 and the GGA PBEsol give each one's binding energy as the difference of two total energies (ΔSCF), without and with a whole core hole. Its electron leaves the cell, the valence electrons relax, and the atoms and the other core electrons are held. The hole has no spin, and there is no spin–orbit coupling. Such an energy holds a constant of the PAW file, so only its shift is given, from a reference in the same supercell. Our own code aligns each cell with the perfect one by its far atoms' core levels, and takes out the potential of a charged defect's images, as Kumagai and Oba's point charges (Phys. Rev. B 89, 195205) in the crystal's calculated static permittivity. Bader charges are from critic2, with the smooth valence density summed in the whole density's basins, so they can differ from all-electron ones. The warm-ups start from neutral atoms' density, which in a charged cell draws a harmless warning from VASP's mixer (BRMIX).", "definitions": "A positive shift is to a higher binding energy. It's that between two peaks of one sample, with one Fermi level, in the limit of few defects. A defect that moves the Fermi level also moves all the peaks together, which isn't counted. A charged defect's own potential is counted, with no screening by free carriers or by a nearby defect of the other sign. The initial-state part is from the Kohn–Sham core level in the ground state, and the screening part is the rest, which is negative where the electrons screen the hole better than at the reference. The final state is the one that an SCF with a closed shell reached, and there are no satellites, widths or intensities. Few atoms lie beside a dilute defect, so a shift doesn't show that its peak could be seen. A small v is a vacancy.", "lab_check": "This method missed its lab check, whose mark was a mean miss of 25%. On 36 shifts of a host's atom with one or two known bonds changed, r²SCAN's mean miss was 0.63 eV, or 56% of the measured shifts' mean size (59% in HSE06 and 52% in PBEsol). Of the 34 that were measured at 0.3 eV or more, it gave 33 the right sign and 1 almost no shift, but it gave the smaller shift of Si–H in silicon the wrong sign. All are lines of O, C, Si, Ge or As, so no metal's line was checked, and none was measured at a lone defect in a bulk crystal. They are of the same bond at a surface, at an interface or in a film, where its strain, screening and charge differ. Our shift was too large in 13 of the 14 where our defect was charged (mostly O–H), and too small in 15 of the 22 where it was neutral. On 6 shifts between two forms of a guest, mostly in heavily doped or implanted samples, r²SCAN's mean miss was 2.55 eV (89%), with every sign right. Most of that miss is from two shifts in SiO₂ between forms of opposite charge, which it made about 2.5 times too large.", "known_error": "In our tests in r²SCAN, a cell about twice as large moved 35 shifts at 16 charged defects by a mean 0.02 eV (1.5% of their mean size) and at most 0.08, and 12 shifts at 6 neutral ones by a mean 0.04 eV (6%) and at most 0.15, at a deep defect in silicon. A cutoff of 600 eV with harder PAW files for the light elements moved 20 shifts by a mean 0.01 eV (0.7%). Like atoms' core levels in the perfect cells differ by up to 0.04 eV, and mostly by under 0.01, so a shift of under 0.1 eV means little. Searching 61 defects again, with three times the random moves, found a lower state at 7 of their 183 stable charges (4%).", "lines": [{"line": "W 4f", "atom": "W1", "which": "the defect's own W", "neighbours_in_r²SCAN": "7 O at 1.86 to 2.22 Å", "Bader_charge_in_r²SCAN_e": 3.04, "against": "the line of W_Hf(+2) in the same crystal", "shift_eV": {"r²SCAN": -0.27, "HSE06": -0.28, "PBEsol": -0.26}, "agreement_between_methods": "The three methods agree on the sign. They span 0.02 eV, or 7% of their mean size.", "parts_in_r²SCAN_eV": {"initial_state": -0.29, "screening": 0.02}, "alignment_and_images_included_in_r²SCAN_eV": -0.24, "reference_sites_in_r²SCAN": [{"neighbours": "7 O at 1.87 to 2.19 Å", "Bader_charge_e": 3.05}]}, {"line": "Y 3d", "atom": "Y2", "which": "the defect's own Y", "neighbours_in_r²SCAN": "7 O at 2.15 to 2.37 Å", "Bader_charge_in_r²SCAN_e": 2.24, "against": "the line of Y_Hf(-1) in the same crystal", "shift_eV": {"r²SCAN": 0.61, "HSE06": 0.64, "PBEsol": 0.59}, "agreement_between_methods": "The three methods agree on the sign. They span 0.05 eV, or 8% of their mean size.", "parts_in_r²SCAN_eV": {"initial_state": 0.62, "screening": -0.01}, "alignment_and_images_included_in_r²SCAN_eV": 0.35, "reference_sites_in_r²SCAN": [{"neighbours": "7 O at 2.16 to 2.35 Å", "Bader_charge_e": 2.23}]}, {"line": "O 1s", "atom": "O3", "which": "the O whose bonds the defect changes most, or one of several such, which is on or near a site of its own, 1.9 Å from the nearest part of the defect", "neighbours_in_r²SCAN": "1 W at 1.86 Å, 1 Hf at 2.20 Å and 1 Y at 2.37 Å", "Bader_charge_in_r²SCAN_e": -1.15, "against": "the line of O on the same kind of site in the perfect crystal", "shift_eV": {"r²SCAN": 0.83, "HSE06": 0.88, "PBEsol": 0.78}, "shift_from_the_mean_line_of_all_its_sites_eV": {"r²SCAN": 0.59, "HSE06": 0.62, "PBEsol": 0.55}, "agreement_between_methods": "The three methods agree on the sign. They span 0.10 eV, or 12% of their mean size.", "parts_in_r²SCAN_eV": {"initial_state": 1.25, "screening": -0.42}, "alignment_and_images_included_in_r²SCAN_eV": 0.12, "reference_sites_in_r²SCAN": [{"share": 0.5, "neighbours": "4 Hf at 2.14 to 2.25 Å", "Bader_charge_e": -1.35, "shift_from_the_mean_eV": 0.24}, {"is_this_atom's": true, "share": 0.5, "neighbours": "3 Hf at 2.04 to 2.14 Å", "Bader_charge_e": -1.29, "shift_from_the_mean_eV": -0.24}]}], "structure_in_r²SCAN": {"shape": "One W lies on a 7-fold site of Hf, with 7 O at 1.86 to 2.22 Å. One Y lies on a 7-fold site of Hf, with 7 O at 2.15 to 2.37 Å. Those two atoms are 3.35 Å apart.", "largest_force_eV_per_Å": 0.04, "triplet_above_the_closed_shell_at_this_structure_and_k_point_eV": 3.04, "nearest_and_most_shifted_atoms": {"columns": "atom, x, y and z (Å from the defect's middle), Bader charge (e), and initial-state shift (eV; Hf 4f, O 1s, W 4f and Y 3d) from its own site in the perfect crystal, or for one of the defect's own atoms from its reference", "rows": ["W1 -1.225 0.215 -1.120 +3.04 -0.29", "Y2 1.225 -0.214 1.121 +2.24 +0.62", "O3 0.284 -0.864 -0.961 -1.15 +1.25", "O4 -0.112 1.598 -1.753 -1.16 +1.50", "O5 -0.672 0.800 0.663 -1.22 +0.80", "O6 -1.871 -1.187 -2.413 -1.26 +0.86", "O7 -2.806 1.221 -0.247 -1.28 +0.63", "O8 -2.305 1.184 -2.693 -1.29 +0.72", "O9 0.039 -1.870 1.815 -1.30 -0.24", "O10 1.943 1.294 2.571 -1.36 -0.07", "O11 -2.274 -1.330 0.081 -1.32 +0.36", "O12 2.777 -1.424 0.006 -1.37 +0.05", "O13 2.355 1.357 -0.153 -1.35 +0.07", "O14 2.418 -1.347 2.772 -1.36 -0.08", "Hf15 -0.811 2.356 -3.744 +2.65 +0.30", "Hf16 0.793 -2.435 3.689 +2.65 +0.03", "Hf17 1.689 -2.444 -1.566 +2.66 +0.38"]}, "references": {"W_Hf(+2)": "One W lies on a 7-fold site of Hf, with 7 O at 1.87 to 2.19 Å.", "Y_Hf(-1)": "One Y lies on a 7-fold site of Hf, with 7 O at 2.16 to 2.35 Å."}, "primitive_cell_Å": ["5.1136 0.0000 -0.0068", "0.0000 5.1816 0.0000", "-0.8647 0.0000 5.2237"], "supercell_matrix": [[-1, 2, -1], [1, 2, 1], [2, -1, -1]], "nearest_image_Å": 12.4}, "run_times": ["r²SCAN relaxation in VASP, with core levels and a triplet's single point, 3 runs (144 atoms): 783 to 1,526 s each on 16 vCPUs (AMD EPYC, Intel Xeon).", "r²SCAN relaxation of the perfect cell in VASP, with core levels and Bader charges (144 atoms): 341 s on 16 vCPUs (AMD EPYC).", "r²SCAN single point in VASP, and its Bader charges in critic2, 4 runs (144 atoms): 242 to 274 s each on 16 vCPUs (AMD EPYC, Intel Xeon).", "r²SCAN single points without a core hole and with each, in VASP, from a semilocal warm-up, 4 runs (144 atoms): 554 to 894 s each on 16 vCPUs (AMD EPYC, Intel Xeon).", "HSE06 single point without a core hole, in VASP, from a semilocal warm-up, 4 runs (144 atoms): 1,089 to 1,991 s each on 16 vCPUs (Intel Xeon).", "HSE06 single point with a core hole, in VASP, from a semilocal warm-up, 7 runs (144 atoms): 1,221 to 1,704 s each on 16 vCPUs (AMD EPYC, Intel Xeon).", "PBEsol single points without a core hole and with each, in VASP, from a semilocal warm-up, 4 runs (144 atoms): 336 to 611 s each on 16 vCPUs (AMD EPYC, Intel Xeon).", "PBEsol single point without a core hole, in VASP, from a semilocal warm-up (144 atoms): 222 s on 16 vCPUs (AMD EPYC)."]}